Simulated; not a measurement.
{"material": "amorphous Sb₃₄Ga₁₉Te₄₇", "family": "selector and phase-change alloys", "design": {"base": "Te", "second": "Sb", "second_percent": 34, "third": "Ga", "third_percent": 19, "fourth": null, "fourth_percent": 0}, "nominal_atomic_percent": {"Ga": 19.0, "Sb": 34.0, "Te": 47.0}, "method": "One cell of this glass, which learned potentials quenched from the melt and DFT then relaxed. One cell's values scatter about the glass's. The melts were cooled under a load, which was chosen to bring six trial glasses near their measured densities. So fast a quench leaves more disorder than a real glass has, and the composition may really crystallise or unmix. The cells were relaxed in r²SCAN+rVV10 at one k-point, without spin, first by VASP and then more tightly by our DFT code, which moved this cell's atoms by up to 0.23 Å. The density, the neighbours, the spectrum and HSE06's levels are our DFT code's, of the cells as it left them. The moduli, the formation energy and any dielectric constant are VASP's, of the cells as VASP had left them. A cell counts as relaxed if no force is over 0.15 eV/Å. A learned potential proposes how the ions follow a strain or a field, and directions in which it slides are pinned. That can leave one cell's modulus a fifth too high. The moduli are Voigt's averages, an upper bound. Neighbours are counted within 0.4 Å of the sum of their covalent radii but not across four-membered rings, and their means are over the atoms. The mean bond length averages each kind of bond's median. The formation energy is from the elements' crystals and molecules, whose runs had their own cutoff and k-meshes, with no correction. The electrons' responses are plain r²SCAN's. The spectrum is our DFT code's, of independent electrons on a 2×2×2 mesh, with the empty bands raised by HSE06's shift. Tauc's line is fitted where α is 100,000 to 400,000 per cm. The index is at 1550 nm, from that spectrum alone. The index leaves out the defects' absorption, below the Tauc gap or under 0.25 eV in r²SCAN. From that cut up to the foot of the range of Tauc's fit, or to 0.2 eV above the cut if that is higher, ε₂ is capped by a curve of Tauc's form, (1 − cut/E)², which is scaled to meet the spectrum there, so that ε₂ falls to zero with no step. That shape is a choice. The cut, and the share of ε₂ that the cap keeps, are the whole glass's. A nearly gapless cell's index can be a fifth from the others'. In plain r²SCAN this cell's gap is 0.29 eV at Γ, but 0.14 eV on the spectrum's mesh, so a gap at Γ overstates its band gap.", "check_against_measurements": {"summary": "Against measurements on chalcogenide films and glasses, this method's mean error, and its root-mean-square error in a change, were: density 3% low and 4% (32 cases, and 1 with no value); Young's modulus 14% low and 20% (32 cases); index 7% high and 11% (18 cases); dielectric constant κ 4% high and 24% (8 cases, and 2 with no value); Tauc gap 22% low and 29% (27 cases). Over amorphous materials of all sorts, they were 1% high and 2% for 50 bond lengths, and 1% high and 13% for 53 coordination numbers. Between like materials the Tauc gap did no better than predicting no change. There were too few cases to judge dielectric constant κ. No formation energy or thermal conductivity was compared. The check didn't have the cap on the spectrum, or our DFT code's relaxation, spectra and levels, so the errors with those are untested.", "properties": {"density": {"bar": "met", "least_change_taken_as_resolved": "10%"}, "Young's modulus": {"bar": "missed, with an error in a change of 20%, against a bar of 13% and 44% for predicting no change", "least_change_taken_as_resolved": "22%"}, "refractive index": {"bar": "missed, with an error in a change of 11%, against a bar of 3.5% and 22% for predicting no change", "least_change_taken_as_resolved": "13%"}, "mean bond length": {"bar": "missed, with an error in a change of 2.7% among films, against a bar of 2% and 22% for predicting no change", "least_change_taken_as_resolved": "4%"}, "mean coordination number": {"bar": "missed, with an error in a change of 13% (15% among films), against a bar of 10% and 69% for predicting no change", "least_change_taken_as_resolved": "17%"}}, "failed": {"Tauc gap, between like materials": "an error in a change of 29%, against a bar of 9% and 24% for predicting no change"}}, "atoms_in_the_cell": {"Ga": 19, "Sb": 33, "Te": 46}, "density_g_per_cm3": 5.736, "youngs_modulus_gpa": null, "mean_coordination": 3.041, "mean_bond_length_angstrom": 2.783, "formation_energy_ev_per_atom": -0.101, "refractive_index": 4.676, "tauc_gap_ev": 0.533, "bulk_modulus_gpa": null, "shear_modulus_gpa": null, "hse06_gap_between_levels_at_gamma_ev": 0.441, "failures": ["It gave no response to a field. As VASP had left it, its gap in r²SCAN is under 0.25 eV, which is too narrow for a finite field."], "structure_from_the_learned_potential": {"cubic_cell_side_angstrom": 14.685, "positions_angstrom": {"Ga": [[1.434, 4.614, 2.634], [12.755, 6.983, 2.858], [8.527, 7.523, 3.481], [0.043, 7.952, 10.358], [0.399, 11.438, 12.161], [9.024, 12.4, 13.311], [3.536, 2.058, 11.087], [4.487, 0.019, 7.844], [9.876, 1.892, 12.555], [6.303, 5.024, 10.151], [11.529, 9.693, 11.871], [7.199, 4.41, 2.213], [6.501, 1.036, 8.75], [0.942, 0.346, 13.575], [5.45, 10.948, 9.418], [9.671, 3.271, 8.867], [7.42, 8.594, 11.566], [0.479, 7.905, 4.673], [6.736, 4.643, 6.138]], "Sb": [[10.545, 1.129, 10.154], [11.188, 10.196, 2.311], [2.022, 2.681, 7.068], [14.54, 1.726, 5.307], [8.19, 13.893, 5.105], [13.045, 4.38, 5.267], [13.161, 10.456, 6.43], [3.132, 7.568, 7.472], [3.203, 3.273, 14.48], [14.512, 4.4, 11.772], [12.413, 13.308, 13.812], [4.48, 6.655, 3.372], [3.503, 9.254, 9.919], [13.254, 2.25, 9.882], [10.799, 5.805, 11.733], [6.714, 1.001, 2.674], [10.373, 3.453, 4.643], [6.257, 13.22, 1.25], [8.082, 11.975, 7.295], [2.097, 11.33, 1.314], [5.354, 3.954, 4.055], [4.51, 10.604, 4.31], [8.045, 13.742, 9.627], [5.838, 12.766, 11.232], [9.511, 1.023, 1.385], [12.821, 0.608, 7.302], [3.561, 8.606, 12.73], [9.209, 9.917, 4.366], [9.814, 4.02, 1.816], [7.127, 11.726, 3.571], [13.02, 11.854, 3.905], [1.242, 13.762, 4.85], [11.139, 13.637, 5.26]], "Te": [[0.927, 10.42, 9.754], [2.822, 5.982, 0.903], [6.82, 10.826, 13.072], [4.663, 12.143, 7.235], [4.341, 9.59, 1.644], [7.99, 2.335, 6.997], [12.107, 4.284, 8.315], [8.691, 5.649, 9.367], [0.753, 6.313, 8.477], [2.247, 2.186, 2.345], [2.777, 4.477, 11.448], [6.235, 2.699, 0.402], [8.917, 4.222, 13.272], [5.827, 6.547, 12.255], [12.845, 5.948, 13.712], [13.333, 10.267, 13.724], [3.55, 0.865, 5.489], [10.948, 11.799, 7.791], [1.881, 5.665, 5.037], [10.47, 6.967, 1.648], [6.789, 6.984, 1.569], [6.168, 2.466, 10.957], [12.202, 8.256, 9.833], [5.771, 8.435, 5.553], [9.624, 8.129, 12.952], [14.595, 13.831, 0.975], [12.612, 7.489, 5.512], [11.712, 1.046, 3.327], [4.834, 5.048, 8.0], [2.78, 11.536, 13.243], [9.99, 12.555, 1.131], [13.511, 4.497, 2.399], [10.557, 12.036, 11.274], [14.683, 8.579, 2.205], [1.663, 9.831, 5.936], [14.657, 13.126, 7.322], [7.265, 9.091, 9.042], [7.987, 0.129, 13.343], [14.287, 13.926, 11.565], [11.866, 1.524, 14.195], [2.256, 0.694, 9.216], [0.973, 7.495, 12.796], [3.615, 13.551, 2.213], [3.516, 0.426, 13.178], [8.929, 6.086, 5.675], [0.284, 2.865, 14.097]]}}, "structure_relaxed_by_dft": {"cubic_cell_side_angstrom": 14.807, "positions_angstrom": {"Ga": [[1.549, 4.618, 2.646], [12.956, 6.937, 2.749], [8.689, 7.653, 3.47], [14.605, 7.972, 10.357], [0.312, 11.509, 12.333], [9.132, 12.401, 13.51], [3.7, 1.9, 11.221], [4.618, 0.064, 7.814], [10.064, 1.837, 12.58], [6.269, 4.97, 10.202], [11.551, 9.783, 12.009], [7.341, 4.51, 2.183], [6.642, 1.075, 8.756], [1.004, 0.401, 13.626], [5.368, 11.029, 9.625], [9.727, 3.416, 8.882], [7.407, 8.709, 11.728], [0.555, 7.839, 4.675], [6.841, 4.671, 6.139]], "Sb": [[10.652, 1.231, 10.081], [11.438, 10.532, 2.647], [2.025, 2.608, 7.275], [14.552, 1.726, 5.625], [7.995, 14.009, 5.202], [13.114, 4.497, 5.393], [13.247, 10.923, 6.606], [3.137, 7.533, 7.527], [3.328, 3.351, 14.545], [0.101, 4.6, 11.711], [12.545, 13.53, 13.962], [4.532, 6.689, 3.454], [3.409, 9.286, 9.965], [13.281, 2.407, 9.713], [10.773, 5.901, 11.793], [6.759, 1.026, 2.617], [10.404, 3.689, 4.676], [6.256, 13.387, 1.238], [7.872, 12.048, 7.338], [2.03, 11.421, 1.379], [5.485, 3.992, 4.018], [4.537, 10.636, 4.341], [8.082, 13.785, 9.668], [5.876, 12.928, 11.352], [9.559, 1.091, 1.448], [13.195, 0.252, 7.682], [3.508, 8.393, 12.689], [9.231, 10.054, 4.45], [9.985, 4.162, 1.821], [7.176, 11.825, 3.557], [12.842, 12.554, 4.229], [1.091, 14.084, 4.71], [10.925, 14.182, 5.679]], "Te": [[0.811, 10.402, 9.926], [2.837, 6.015, 0.841], [6.838, 10.961, 13.209], [4.853, 12.242, 7.323], [4.252, 9.631, 1.706], [8.134, 2.383, 6.993], [12.099, 4.59, 8.371], [8.621, 5.713, 9.424], [0.676, 6.352, 8.526], [2.474, 2.242, 2.265], [2.953, 4.35, 11.262], [6.451, 2.723, 0.378], [9.018, 4.168, 13.286], [5.828, 6.567, 12.318], [12.789, 5.676, 13.748], [13.384, 10.263, 13.845], [3.554, 0.924, 5.504], [11.04, 12.012, 7.906], [1.96, 5.573, 5.095], [10.598, 7.055, 1.638], [6.851, 7.098, 1.644], [6.318, 2.409, 11.038], [12.117, 8.464, 9.854], [5.787, 8.433, 5.584], [9.618, 8.199, 13.083], [14.775, 14.08, 0.944], [12.78, 7.433, 5.39], [11.694, 1.166, 3.431], [4.913, 4.894, 7.971], [2.676, 11.474, 13.434], [10.136, 12.662, 1.196], [13.744, 4.415, 2.491], [10.653, 12.157, 11.467], [0.123, 8.504, 2.184], [1.78, 9.705, 6.021], [0.55, 12.932, 7.265], [7.224, 9.216, 9.207], [8.213, 0.071, 13.469], [14.404, 14.029, 11.669], [12.026, 1.561, 14.257], [2.434, 0.535, 9.33], [0.671, 7.282, 12.813], [3.672, 13.556, 2.344], [3.593, 0.371, 13.36], [8.989, 6.248, 5.695], [0.472, 3.009, 14.061]]}}, "structure_as_vasp_had_left_it": {"cubic_cell_side_angstrom": 14.807, "positions_angstrom": {"Ga": [[1.531, 4.585, 2.628], [12.95, 6.879, 2.731], [8.671, 7.615, 3.467], [14.638, 8.012, 10.351], [0.324, 11.557, 12.307], [9.153, 12.411, 13.478], [3.679, 1.92, 11.221], [4.602, 0.107, 7.804], [10.077, 1.864, 12.61], [6.24, 4.988, 10.222], [11.558, 9.806, 11.989], [7.279, 4.48, 2.205], [6.624, 1.083, 8.778], [0.992, 0.416, 13.615], [5.364, 11.072, 9.619], [9.703, 3.438, 8.897], [7.396, 8.714, 11.733], [0.531, 7.829, 4.614], [6.804, 4.681, 6.143]], "Sb": [[10.685, 1.273, 10.098], [11.453, 10.444, 2.632], [1.944, 2.612, 7.309], [14.465, 1.718, 5.66], [8.099, 14.005, 5.21], [13.12, 4.508, 5.47], [13.411, 10.841, 6.599], [3.129, 7.519, 7.471], [3.321, 3.352, 14.523], [0.049, 4.643, 11.723], [12.545, 13.535, 13.942], [4.493, 6.688, 3.436], [3.422, 9.305, 9.92], [13.278, 2.521, 9.691], [10.784, 5.917, 11.83], [6.802, 1.008, 2.646], [10.423, 3.634, 4.741], [6.261, 13.401, 1.231], [7.848, 12.049, 7.341], [2.013, 11.417, 1.384], [5.426, 3.979, 4.039], [4.566, 10.652, 4.313], [8.108, 13.803, 9.653], [5.898, 12.97, 11.353], [9.643, 1.012, 1.485], [13.2, 0.224, 7.77], [3.529, 8.471, 12.673], [9.231, 10.018, 4.447], [9.925, 4.098, 1.894], [7.214, 11.838, 3.546], [12.943, 12.434, 4.195], [1.094, 14.12, 4.669], [11.044, 13.997, 5.756]], "Te": [[0.827, 10.45, 9.895], [2.797, 6.011, 0.833], [6.844, 10.978, 13.203], [4.866, 12.28, 7.292], [4.258, 9.627, 1.681], [8.103, 2.4, 7.011], [12.04, 4.694, 8.376], [8.599, 5.735, 9.465], [0.655, 6.378, 8.506], [2.47, 2.216, 2.239], [2.911, 4.366, 11.256], [6.414, 2.693, 0.401], [9.03, 4.19, 13.346], [5.804, 6.579, 12.341], [12.832, 5.817, 13.771], [13.386, 10.322, 13.825], [3.511, 0.982, 5.507], [11.077, 11.806, 7.84], [1.933, 5.568, 5.082], [10.573, 6.951, 1.632], [6.832, 7.067, 1.632], [6.304, 2.426, 11.062], [12.133, 8.451, 9.864], [5.78, 8.416, 5.571], [9.624, 8.235, 13.093], [14.772, 14.068, 0.93], [12.756, 7.479, 5.351], [11.73, 1.114, 3.522], [4.876, 4.901, 7.988], [2.678, 11.525, 13.437], [10.187, 12.618, 1.182], [13.725, 4.349, 2.538], [10.655, 12.17, 11.416], [0.101, 8.454, 2.11], [1.791, 9.706, 5.909], [0.636, 12.933, 7.213], [7.195, 9.216, 9.209], [8.227, 0.071, 13.49], [14.394, 14.068, 11.642], [12.039, 1.594, 14.296], [2.42, 0.527, 9.342], [0.735, 7.369, 12.802], [3.676, 13.52, 2.406], [3.582, 0.378, 13.357], [8.977, 6.222, 5.707], [0.443, 3.013, 14.057]]}}, "notes_on_the_results": {"why_null": "Values of youngs_modulus_gpa, bulk_modulus_gpa and shear_modulus_gpa that aren't known to be sound are left out."}, "run_times": ["melt and quench on a learned NEP in LAMMPS, and an anneal on PET-MAD-S 1.6, 6 runs (98 to 102 atoms): 1,170 to 1,525 s each on 4 vCPUs (AMD EPYC).", "r²SCAN+rVV10 relaxation in our DFT code, 6 runs (98 to 102 atoms): 52 to 216 s each on 8 vCPUs (AMD EPYC, Intel Xeon).", "r²SCAN optical spectrum and HSE06 levels in our DFT code, 6 runs (98 to 102 atoms): 132 to 276 s each on 16 vCPUs (AMD EPYC, Intel Xeon)."]}